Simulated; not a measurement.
{"formula": "CaAuAl4Ge2", "space_group": "R-3m", "property": "surface energy and work function", "of": {"face": "(1 0 -1 4)", "termination": "Al, with Al at 0.35 Å and Ge at 0.75 Å beneath it as cut"}, "method": {"name": "r²SCAN on a slab", "program": "dft", "known_error": "In our r²SCAN tests, work functions were 0.2 eV too low on average and up to 0.7 (37 faces of 16 crystals), and five elements' mean surface energies within 21% of measurement; compounds' are untested."}, "notes": ["The surface stress is rough: in our test on one face of a metal, it went from 0.8 to 1.9 N/m with the mesh and the thickness.", "The cut breaks 4.1 Al–Al (2.97 Å), 4.1 Al–Ge (2.56 Å), 4.1 Au–Al (2.58 Å) and 4.1 Ca–Ge (3.05 Å) bonds per nm², besides 4.1 Al–Al (3.01 Å) contacts, for the two new faces together.", "The slab is bare and stoichiometric. A learned potential (PET-OMat) chose its cut and starting positions, from which r²SCAN relaxed it. A reconstruction may have been missed, and no other thickness was tried.", "The values leave out spin–orbit coupling."], "structure": {"cell": {"a": 4.182, "c": 32.109}, "sites": [["Ca", "3a", 0, 0, 0], ["Au", "3b", 0, 0, 0.5], ["Al", "6c", 0, 0, 0.1946], ["Al", "6c", 0, 0, 0.4183], ["Ge", "6c", 0, 0, 0.2752]], "relaxed_in": "r²SCAN", "starting_structure": "a guess, made by putting other elements into another crystal's structure, and relaxing or resizing it with learned potentials", "slab": {"atoms": 32, "thickness_A": 13.2, "surface_cell": {"a": 4.18, "b": 11.74, "gamma": 90.0}}}, "values": {"surface_energy_J_per_m2": 0.88, "work_function_eV": 4.05, "tensile_surface_stress_averaged_over_directions_N_per_m": 0.8, "outer_atoms_move_out_from_slab_middle_A": {"Al": -0.25}}, "ground_state": {"method": "r²SCAN", "program": "dft", "energy_above_hull_meV_per_atom": 0, "magnetic_order": "none"}, "run_times": {"this_property": ["The learned potential PET-OMat, first guess at the structure, which DFT may not use (8 atoms): 7 s on 4 vCPUs (Intel Xeon).", "The learned potential PET-OMat, screening and relaxations of candidate slabs, 3 runs (at most 112 atoms): from 19 s (1 face) to 3.4 min (13 faces) on 16 vCPUs, summing to 4.7 min.", "r²SCAN relaxation in a fixed cell, 4 runs (cell with vacuum): from 18 s (16 atoms, 45 k-points, 5 steps) to 70 s (48 atoms, 20 k-points, 6 steps) on 16 vCPUs (AMD EPYC), summing to 3.4 min.", "r²SCAN single point, 8 runs: from 17 s (8 atoms, 1,300 k-points) to 72 s (48 atoms, 35 k-points, cell with vacuum) on 16 vCPUs, summing to 5.0 min.", "Together these used 3.5 vCPU-hours.", "These runs were for 4 cuts of its faces together."]}}